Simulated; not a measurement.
{"series": "The ions of MoCl5L (L neutral), in the gas", "what_changes": "the ligand L", "about": "These values are gathered from the members' own records, and the series may have further members that aren't given here. A pair of members is compared in the methods that have both. The methods disagree on it if two put it in opposite orders, each by more than any stated margin, and it's otherwise too close to tell if one is within that margin. Signs are counted likewise. A percentage is null where the mean size is within the margin. Agreement between methods doesn't show that they're right.", "quantities": [{"quantity": "the vertical ionisation energy, in eV", "methods_and_checks": ["Single points in PySCF, in a triple-zeta basis with diffuse functions (quadruple zeta for CCSD(T)), on ωB97X-D3(BJ) structures, with a shared spin–orbit shift and, unless the value is vertical, zero-point energy. A member may never have been made. The check that follows covers only the members that are marked as within it. On 24 measured vertical ionisation energies of transition metals' compounds (d⁰ and d¹⁰ halides and oxides, metallocenes and two carbonyls), ωB97M-V is off by a mean of 0.22 eV (2.3%), which passes the limit of 5% that was set beforehand, as do its trends."], "members": [{"member": "MoCl5(AsH3) (L = AsH3, arsine)", "note": "ωB97M-V lies 0.34 eV outside the other functionals' range for this value, so the main value is unsure. In smaller compounds of transition metals where it did so, CCSD(T) usually lay towards the others.", "ωB97M-V": 9.08, "PBE0-D3(BJ)": 8.74, "r²SCAN-D4": 8.38, "B2GP-PLYP-D3(BJ)": 8.36}, {"member": "MoCl5(NHMe2) (L = NHMe2, dimethylamine)", "note": "ωB97M-V lies 0.38 eV outside the other functionals' range for this value, so the main value is unsure. In smaller compounds of transition metals where it did so, CCSD(T) usually lay towards the others.", "ωB97M-V": 8.97, "PBE0-D3(BJ)": 8.59, "r²SCAN-D4": 8.21, "B2GP-PLYP-D3(BJ)": 8.18}, {"member": "MoCl5(NMe3) (L = NMe3, trimethylamine)", "note": "ωB97M-V lies 0.40 eV outside the other functionals' range for this value, so the main value is unsure. In smaller compounds of transition metals where it did so, CCSD(T) usually lay towards the others.", "ωB97M-V": 8.96, "PBE0-D3(BJ)": 8.56, "r²SCAN-D4": 8.17, "B2GP-PLYP-D3(BJ)": 8.1}, {"member": "MoCl5(py) (L = py, pyridine)", "note": "ωB97M-V lies 0.38 eV outside the other functionals' range for this value, so the main value is unsure. In smaller compounds of transition metals where it did so, CCSD(T) usually lay towards the others.", "ωB97M-V": 8.88, "PBE0-D3(BJ)": 8.51, "r²SCAN-D4": 8.12, "B2GP-PLYP-D3(BJ)": 8.07}, {"member": "MoCl5(OMe2) (L = OMe2, dimethyl ether)", "note": "ωB97M-V lies 0.38 eV outside the other functionals' range for this value, so the main value is unsure. In smaller compounds of transition metals where it did so, CCSD(T) usually lay towards the others.", "ωB97M-V": 9.1, "PBE0-D3(BJ)": 8.72, "r²SCAN-D4": 8.32, "B2GP-PLYP-D3(BJ)": 8.28}, {"member": "MoCl5(thf) (L = thf, tetrahydrofuran)", "note": "ωB97M-V lies 0.40 eV outside the other functionals' range for this value, so the main value is unsure. In smaller compounds of transition metals where it did so, CCSD(T) usually lay towards the others.", "ωB97M-V": 8.94, "PBE0-D3(BJ)": 8.55, "r²SCAN-D4": 8.13, "B2GP-PLYP-D3(BJ)": 8.11}, {"member": "MoCl5(SMe2) (L = SMe2, dimethyl sulfide)", "note": "ωB97M-V lies 0.38 eV outside the other functionals' range for this value, so the main value is unsure. In smaller compounds of transition metals where it did so, CCSD(T) usually lay towards the others.", "ωB97M-V": 8.98, "PBE0-D3(BJ)": 8.6, "r²SCAN-D4": 8.22, "B2GP-PLYP-D3(BJ)": 8.18}], "agreement": {"margin": 0.05, "all methods": {"on_each_member's_sign": {"agree": 7, "disagree": 0}, "on_each_pair's_order": {"agree": 12, "disagree": 0, "too_close_to_tell": 9}}, "PBE0-D3(BJ) against ωB97M-V": {"on_each_member's_sign": {"agree": 7, "disagree": 0}, "on_each_pair's_order": {"agree": 12, "disagree": 0, "too_close_to_tell": 9}, "mean_difference": -0.377, "mean_absolute_difference_in_changes_between_members_as_percent_of_their_mean_size": 22.9}, "r²SCAN-D4 against ωB97M-V": {"on_each_member's_sign": {"agree": 7, "disagree": 0}, "on_each_pair's_order": {"agree": 12, "disagree": 0, "too_close_to_tell": 9}, "mean_difference": -0.766, "mean_absolute_difference_as_percent_of_the_mean_size": 8.5, "mean_absolute_difference_in_changes_between_members_as_percent_of_their_mean_size": 42.7}, "B2GP-PLYP-D3(BJ) against ωB97M-V": {"on_each_member's_sign": {"agree": 7, "disagree": 0}, "on_each_pair's_order": {"agree": 12, "disagree": 0, "too_close_to_tell": 9}, "mean_difference": -0.804, "mean_absolute_difference_as_percent_of_the_mean_size": 8.9, "mean_absolute_difference_in_changes_between_members_as_percent_of_their_mean_size": 54.2}}}, {"quantity": "the adiabatic ionisation energy, in eV", "methods_and_checks": ["Single points in PySCF, in a triple-zeta basis with diffuse functions (quadruple zeta for CCSD(T)), on ωB97X-D3(BJ) structures, with a shared spin–orbit shift and, unless the value is vertical, zero-point energy. A member may never have been made. Each ion has the lowest form that any start reached. Other isomers weren't searched for, and may lie lower. The check that follows covers only the members that are marked as within it. On 23 measured adiabatic ionisation energies of transition metals' compounds (small oxides, carbonyls, Cp compounds and three monofluorides), ωB97M-V is off by a mean of 0.22 eV (2.9%), which passes the limit of 5% that was set beforehand, as do its trends."], "members": [{"member": "MoCl5(AsH3) (L = AsH3, arsine)", "note": "MoCl5(AsH3)⁺ has 1 stretched or broken Mo–Cl bond (4.02 Å), 1 stretched or broken Mo–As bond (4.32 Å) and 1 new Cl–As contact at a bonding distance (2.07 Å). Without the long bonds, its pieces are MoCl4 (Hirshfeld charge +0.15) and ClAsH3 (Hirshfeld charge +0.86). So this value isn't comparable with an intact ion's.", "ωB97M-V": 7.93, "PBE0-D3(BJ)": 8.08, "r²SCAN-D4": 8.28, "B2GP-PLYP-D3(BJ)": 8.41}, {"member": "MoCl5(NHMe2) (L = NHMe2, dimethylamine)", "note": "ωB97M-V lies 0.35 eV outside the other functionals' range for this value, so the main value is unsure. In smaller compounds of transition metals where it did so, CCSD(T) usually lay towards the others. The triplet of MoCl5(NHMe2)⁺ lies too close to its singlet to be sure of its spin.", "ωB97M-V": 8.89, "PBE0-D3(BJ)": 8.53, "r²SCAN-D4": 8.24, "B2GP-PLYP-D3(BJ)": 8.21}, {"member": "MoCl5(NMe3) (L = NMe3, trimethylamine)", "note": "MoCl5(NMe3)⁺ has 1 stretched or broken Mo–N bond (4.10 Å). Without the long bond, its pieces are MoCl5 (Hirshfeld charge +0.13) and C3H9N (Hirshfeld charge +0.87). So this value isn't comparable with an intact ion's. In B2GP-PLYP-D3(BJ) the adiabatic ionisation energy is above the vertical one, by up to 0.31 eV in electronic energy, which a method's own lowest structures and states couldn't give. These are single points on ωB97X-D3(BJ)'s, so at least one of the two values is poor there.", "ωB97M-V": 8.18, "PBE0-D3(BJ)": 7.99, "r²SCAN-D4": 7.95, "B2GP-PLYP-D3(BJ)": 8.28}, {"member": "MoCl5(py) (L = py, pyridine)", "note": "ωB97M-V lies 0.34 eV outside the other functionals' range for this value, so the main value is unsure. In smaller compounds of transition metals where it did so, CCSD(T) usually lay towards the others.", "ωB97M-V": 8.72, "PBE0-D3(BJ)": 8.39, "r²SCAN-D4": 8.1, "B2GP-PLYP-D3(BJ)": 8.04}, {"member": "MoCl5(OMe2) (L = OMe2, dimethyl ether)", "note": "ωB97M-V lies 0.33 eV outside the other functionals' range for this value, so the main value is unsure. In smaller compounds of transition metals where it did so, CCSD(T) usually lay towards the others.", "ωB97M-V": 8.93, "PBE0-D3(BJ)": 8.59, "r²SCAN-D4": 8.29, "B2GP-PLYP-D3(BJ)": 8.25}, {"member": "MoCl5(thf) (L = thf, tetrahydrofuran)", "note": "ωB97M-V lies 0.37 eV outside the other functionals' range for this value, so the main value is unsure. In smaller compounds of transition metals where it did so, CCSD(T) usually lay towards the others.", "ωB97M-V": 8.79, "PBE0-D3(BJ)": 8.42, "r²SCAN-D4": 8.1, "B2GP-PLYP-D3(BJ)": 8.09}, {"member": "MoCl5(SMe2) (L = SMe2, dimethyl sulfide)", "note": "ωB97M-V lies 0.34 eV outside the other functionals' range for this value, so the main value is unsure. In smaller compounds of transition metals where it did so, CCSD(T) usually lay towards the others. The triplet of MoCl5(SMe2)⁺ lies too close to its singlet to be sure of its spin.", "ωB97M-V": 8.82, "PBE0-D3(BJ)": 8.48, "r²SCAN-D4": 8.2, "B2GP-PLYP-D3(BJ)": 8.15}], "agreement": {"margin": 0.05, "all methods": {"on_each_member's_sign": {"agree": 7, "disagree": 0}, "on_each_pair's_order": {"agree": 6, "disagree": 10, "too_close_to_tell": 5}}, "PBE0-D3(BJ) against ωB97M-V": {"on_each_member's_sign": {"agree": 7, "disagree": 0}, "on_each_pair's_order": {"agree": 16, "disagree": 1, "too_close_to_tell": 4}, "mean_difference": -0.254, "mean_absolute_difference_as_percent_of_the_mean_size": 3.5, "mean_absolute_difference_in_changes_between_members_as_percent_of_their_mean_size": 42.3}, "r²SCAN-D4 against ωB97M-V": {"on_each_member's_sign": {"agree": 7, "disagree": 0}, "on_each_pair's_order": {"agree": 11, "disagree": 4, "too_close_to_tell": 6}, "mean_difference": -0.443, "mean_absolute_difference_as_percent_of_the_mean_size": 6.3, "mean_absolute_difference_in_changes_between_members_as_percent_of_their_mean_size": 88.1}, "B2GP-PLYP-D3(BJ) against ωB97M-V": {"on_each_member's_sign": {"agree": 7, "disagree": 0}, "on_each_pair's_order": {"agree": 7, "disagree": 10, "too_close_to_tell": 4}, "mean_difference": -0.404, "mean_absolute_difference_as_percent_of_the_mean_size": 6.6, "mean_absolute_difference_in_changes_between_members_as_percent_of_their_mean_size": 113.1}}}, {"quantity": "the adiabatic electron affinity, in eV"}, {"quantity": "the peak of the total cross section for ionisation by electrons, in Å²", "methods_and_checks": ["The binary-encounter-Bethe (BEB) model, on PySCF's Hartree–Fock orbitals with its threshold moved to DFT's ionisation energy, or on G₀W₀'s levels from ωB97X-D3(BJ). Both have core potentials beyond Ne. On 1 measured peak cross section of a transition metal's compound, BEB on Hartree–Fock's levels is off by 0.30 Å² (2.0%), but that is too few to judge."], "members": [{"member": "MoCl5(AsH3) (L = AsH3, arsine)", "BEB on Hartree–Fock's levels": 23.6, "BEB on G₀W₀'s levels": 28.1}, {"member": "MoCl5(NHMe2) (L = NHMe2, dimethylamine)", "BEB on Hartree–Fock's levels": 26.4, "BEB on G₀W₀'s levels": 31.5}, {"member": "MoCl5(NMe3) (L = NMe3, trimethylamine)", "BEB on Hartree–Fock's levels": 28.8, "BEB on G₀W₀'s levels": 34.3}, {"member": "MoCl5(py) (L = py, pyridine)", "BEB on Hartree–Fock's levels": 30.1, "BEB on G₀W₀'s levels": 36.1}, {"member": "MoCl5(OMe2) (L = OMe2, dimethyl ether)", "BEB on Hartree–Fock's levels": 25.7, "BEB on G₀W₀'s levels": 30.6}, {"member": "MoCl5(thf) (L = thf, tetrahydrofuran)", "BEB on Hartree–Fock's levels": 29.6, "BEB on G₀W₀'s levels": 35.3}, {"member": "MoCl5(SMe2) (L = SMe2, dimethyl sulfide)", "BEB on Hartree–Fock's levels": 27.7, "BEB on G₀W₀'s levels": 33.1}], "agreement": {"BEB on G₀W₀'s levels against BEB on Hartree–Fock's levels": {"on_each_member's_sign": {"agree": 7, "disagree": 0}, "on_each_pair's_order": {"agree": 21, "disagree": 0}, "mean_difference": 5.3, "mean_absolute_difference_as_percent_of_the_mean_size": 19.3, "mean_absolute_difference_in_changes_between_members_as_percent_of_their_mean_size": 21.9}}}, {"quantity": "the mean static electronic polarisability, in Å³", "methods_and_checks": ["ωB97M-V without its VV10 term, in PySCF, with all electrons in x2c-TZVPPall and diffuse functions. The polarisability is the electronic part alone, from the dipole in small static fields. The check that follows covers only the members that are marked as within it. On 16 measured polarisabilities (of hydrides, halides, three metallocenes and OsO4), ωB97M-V is off by a mean of 0.31 Å³ (3.6%), which passes the limit of 6% that was set beforehand, as do its trends."], "members": [{"member": "MoCl5(AsH3) (L = AsH3, arsine)", "ωB97M-V": 23.5}, {"member": "MoCl5(NHMe2) (L = NHMe2, dimethylamine)", "ωB97M-V": 23.7}, {"member": "MoCl5(NMe3) (L = NMe3, trimethylamine)", "ωB97M-V": 25.5}, {"member": "MoCl5(py) (L = py, pyridine)", "ωB97M-V": 28.3}, {"member": "MoCl5(OMe2) (L = OMe2, dimethyl ether)", "ωB97M-V": 23.3}, {"member": "MoCl5(thf) (L = thf, tetrahydrofuran)", "ωB97M-V": 26.2}, {"member": "MoCl5(SMe2) (L = SMe2, dimethyl sulfide)", "ωB97M-V": 25.8}]}]}